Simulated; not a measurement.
{"formula": "Cs5U2S4ICl8", "space_group": "Immm", "property": "vacancy", "of": {"defect": "S vacancy", "charge": 0}, "method": {"name": "r²SCAN+rVV10 supercell, relaxed in a fixed cell", "program": "dft", "known_error": "In 25 pure metals the vacancy's energy was 0.3 eV from the measured one on average and up to 1.1 eV off, and five vacancies other than O's in compounds with a gap were 0.2 to 1.1 eV too low; no alloy or metallic compound was checked, and of magnetic compounds only two oxides, whose O vacancies were 0.3 and 0.9 eV too high."}, "notes": ["It is in an antiferromagnetic supercell of 80 atoms that repeats every 10.8 Å.", "In the compound the chemical potential of S is at most its element's, and wherever it is lower, the vacancy costs less by as much.", "Only the neutral defect was calculated, though in a crystal with a gap a charged one may cost less.", "The values leave out spin–orbit coupling.", "The remaining notes are on the crystal's structure and ground state.", "A partly filled 5f shell has several states in r²SCAN, and a calculation can end in one that is up to 0.1 eV per atom above the lowest, with another gap and another ranking of the magnetic orders.", "The ground state's moments on uranium are the spins alone, without the orbital moments that spin–orbit coupling brings. The real moments on uranium, and their order, may be quite different, or they may vanish.", "r²SCAN puts the filled 5f levels of uranium too high and the empty ones too low, so the real gap may be much wider than r²SCAN's, as it was by 1.5 to 2 eV in our tests of three dioxides.", "The ground state leaves out spin–orbit coupling, which may narrow its gap.", "r²SCAN+rVV10 can choose the wrong magnetic order, or give one to a crystal that really has none."], "caution": "Some of these results are doubtful; see the notes after them.", "values": {"formation_energy_with_its_atom_put_in_its_element_eV": 0.51, "the_same_with_no_atom_moved_eV": 1.33, "element_as": "orthorhombic S₈ (space group Fddd)", "change_of_net_moment_muB": 0.0}, "structure": {"cell": {"a": 7.429, "b": 10.465, "c": 17.278}, "sites": [["Cs", "2a", 0, 0, 0], ["Cs", "8l", 0, 0.2624, 0.3366], ["U", "4j", 0.5, 0, 0.3914], ["S", "8n", 0.2445, 0.4014, 0], ["I", "2b", 0, 0.5, 0.5], ["Cl", "8l", 0, 0.241, 0.1384], ["Cl", "8m", 0.2551, 0, 0.2782]], "relaxed_in": "r²SCAN+rVV10", "starting_structure": "a calculated one from the Materials Project"}, "ground_state": {"method": "r²SCAN+rVV10", "program": "dft", "energy_above_hull_meV_per_atom": 0, "magnetic_order": "antiferromagnetic"}, "notes_on_the_results": {"notes": ["A magnetic order or a slight distortion makes its S atoms unlike, and this is the cheapest that was calculated.", "Relaxing moves the nearest atom, S, by 1.02 Å inwards.", "The crystal's gap in r²SCAN+rVV10 is 0.93 eV, and the vacancy leaves no level deep in it, and no free electrons or holes.", "A learned potential (PET-OMat) gave DFT its first guesses, and found no other low minimum by pushing the atoms around this vacancy. From the undistorted crystal, DFT reached the same energy. Also relaxed: another S, at the same energy (its largest move is S's 1.04 Å); a third S from the undistorted crystal, 0.08 eV higher (its largest move is S's 1.03 Å); a fourth S from the undistorted crystal, 0.08 eV higher (its largest move is S's 1.01 Å); a third S from its first guess, 0.10 eV higher; a fourth S from its first guess, 0.10 eV higher.", "The supercell may have ended in another state of the 5f electrons than the perfect crystal, which would shift this energy."]}, "run_times": {"this_property": ["The learned potential PET-OMat, relaxations of a supercell with a vacancy (79 atoms, 4 defect positions): 54 s on 16 vCPUs (AMD EPYC).", "r²SCAN+rVV10 relaxation in a fixed cell, 9 runs (6 k-points, spin-polarised): from 3.8 min (80 atoms, 5 steps) to 6.5 min (79 atoms, 9 steps) on 16 vCPUs (AMD EPYC), summing to 44 min.", "r²SCAN+rVV10 single point, 11 runs (spin-polarised): from 93 s (80 atoms, 6 k-points) to 13 min (79 atoms, 24 k-points) on 16 vCPUs (AMD EPYC), summing to 81 min.", "Together these used 34 vCPU-hours.", "Its runs, timed or not, include those on the perfect crystal, but not any shared ones behind its element's energy."]}}